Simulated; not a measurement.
{"step": "Rh(hfac)(CO)2* → Rh(hfac)(CO)* + CO*", "covered_by": "H*, 18 in the cell, or 10.1 a nm²", "abbreviations": {"hfac": "hexafluoroacetylacetonate, C5HO2F6"}, "face": "Rh(211)", "about": "Part of a network of reactions for the thermal atomic layer deposition of Rh on itself. The slab was cut from the crystal at rev-vdW-DF2's lattice (a = 3.811 Å), and is 8.4 Å thick, with its lowest 50% of atoms held. It has (111) terraces three atoms wide, between (100) steps. In rev-vdW-DF2's tests of this slab with Cl, CO and an adatom, a finer k-mesh than the energies' moved an energy of adsorption by up to 0.02 eV (1.3%), a wider cell (where the site was the same) by 0.006 eV (0.4%), and more held layers by 0.03 eV (1.7%), where the percentages are of those energies' mean size. The clean slab has no moment in rev-vdW-DF2, but r²SCAN+rVV10 has a magnetic state that is 2 meV an atom lower, which isn't used.", "method": "Plane-wave PAW DFT in our DFT code. rev-vdW-DF2 made the structures and vibrations, from starts that learned potentials proposed, and r²SCAN+rVV10, optB88-vdW and RPBE are single points on those structures. optB88-vdW is close kin to rev-vdW-DF2, so their agreement shows little. RPBE has no dispersion, so it binds large fragments too weakly, to the slab and to each other. A star marks what is adsorbed. Energies are electronic, with no zero-point energy unless they say so. PET-MAD ran with D3 dispersion. The slab is Rh120, with its lowest 60 atoms held, in a cell of 1.78 nm² by 25 Å, with a dipole correction. Its k-mesh is 2×2 shifted for structures and 2×2 shifted for energies, which are extrapolated from a Gaussian smearing of 0.2 eV. Each energy had a search for lower electronic states. rev-vdW-DF2's also tested for a magnet, and the other methods have spin only where it found one. In a bond or a structure the slab's atoms are marked (s) and the layer's (l), and z is from the slab's highest atom under the layer alone. Atoms count as bonded within 1.22 times the sum of their covalent radii plus 0.1 Å, and hollows of different stacking aren't told apart. Wavenumbers are with the slab held still, so by the reduced mass the stretch of a bond to one of its atoms is too low, by up to about half where that atom is much the lighter. The layer is held still too, so the stretch of a heavy atom's bond to one of its light atoms can be several times too low. The layer's copies are spectators, and whatever the equation names is added to them. Every structure has that same count, which stay whole on the slab but are arranged anew, and its energy is taken against the layer alone, as its own search arranged it, which needn't be the lowest way. What is added can squeeze the spectators into the rest of a small cell, which can cost more than on a wide face at this coverage. Only a metal atom that is added, bare or in a complex, may bond to spectators, and not if one of its ligands is their like. Any other bond to one counts as another species, and so as another step. Whether such a layer would form, or last at a process's temperature, isn't tested here. Each reactant and product is at its lowest found, in a cell of its own with the whole layer. But Rh(hfac)(CO)2* was sought by landing the free molecule, so a lower form may lie behind a barrier. A path may pass through such a form, and the values still count from the given one.", "the_layer_alone_in_rev-vdW-DF2": {"copies_by_their_bonds": {"H to 2 Rh": 10, "H to 3 Rh": 8}}, "search": "The learned potential PET-MAD began 18 scans and 40 guesses with the bonds half made, tried tops in 64 further arrangements of the spectators, and refined the lowest. DFT tried 3 of its lowest paths, and a lower one may exist. Moves between sites, of the spectators too, are taken to be faster than the step.", "known_errors": ["Against 15 barriers of small molecules on Ru, Rh, Ir and NiAl, derived from measurements (three are those of functionals that match molecular beams, one of them RPBE), the mean absolute error was 0.41 eV (46% of the mean size) in rev-vdW-DF2, 0.50 (55%) in r²SCAN+rVV10, 0.35 (39%) in optB88-vdW and 0.16 (18%) in RPBE. On average rev-vdW-DF2 put the 7 from the gas 0.56 eV (77%) too low, the 5 splittings on the surface 0.29 eV (31%) too low and the 3 recombinations 0.28 eV (22%) too high. In rev-vdW-DF2, 29 differences between them of over 0.2 eV (0.87 on average) were 58% off, and 86% had the right sign. So rev-vdW-DF2 missed our pass mark (0.2 eV and 25%, with differences under 50% off and 85% right in sign). RPBE met it. Trends between faces are barely tested. No measured case had a halogen, a precursor or a large ligand, or was on Mo or a silicide.", "In all 26 whole reactions that were checked against tabulated enthalpies (of metal halides, carbonyls and RuO₄), all four methods put the way from the gaseous precursor to the film too far uphill, by a mean 1.6 to 1.9 eV a molecule (47% to 57% of the mean size). Their spread doesn't show this error, and how it's shared among the steps is unknown.", "That check is of clean faces. Among spectators only two values were checked, water's binding among O on Ru and CO's barrier to burning among O on Rh (with 0.44 of a layer, against the measured 0.5), and the mean absolute error was 0.18 eV (20% of the mean size) in rev-vdW-DF2, 0.33 (37%) in r²SCAN+rVV10, 0.18 (21%) in optB88-vdW and 0.27 (30%) in RPBE. These are too few for a pass.", "A lower arrangement may exist. A fragment that is no step's reactant has seldom had such a start.", "Of 161 random states and tops on covered faces, a search twice as long from another seed found one lower by over 0.1 eV for 29 (18%), by 1.12 eV at most, and only a higher one for 25. It found one for 1 of the 2 that had none.", "In 14 random cases with no spin in the narrower cells, VASP's r²SCAN+rVV10 gave the saddles' heights over their two ends within 0.008 eV of this program's on average (1.0% of their mean size), and 0.04 eV at worst."], "outcome": "The top is a saddle that was converged on DFT's forces, with a negative curvature along its mode. DFT relaxations from its two sides gave the structures before and after it. Those could stop at 0.05 eV/Å, so either may be a shelf and no true minimum.", "top_above_the_reactants_eV": {"covered": {"rev-vdW-DF2": 0.06, "r²SCAN+rVV10": 0.04, "optB88-vdW": 0.06, "RPBE": 0.04, "range": "0.02 eV, of values near zero (0.02 eV without RPBE)"}}, "top_above_the_free_molecule_eV": {"covered": {"rev-vdW-DF2": -2.89, "r²SCAN+rVV10": -3.83, "optB88-vdW": -2.71, "RPBE": 0.26, "range": "4.09 eV, 169% of their mean size (1.12 eV without RPBE)", "signs": "differ, but only by RPBE's"}, "clean": {"rev-vdW-DF2": -3.77, "r²SCAN+rVV10": -4.64, "optB88-vdW": -3.74, "RPBE": -0.91}}, "entrance": "PET-MAD pressed the molecule through the layer onto the slab and lifted it off in several ways, and DFT relaxed only the highest point of the lowest one or two, with the height of its centre held and springs that keep its bonds from stretching far, which can raise it. A point whose layer then moved by over 0.8 Å is passed over, so the easiest way in may be lower. It lay 3.6 Å from the slab, and at -0.70 eV against the free molecule in rev-vdW-DF2. So no clear barrier over the gas was seen, but the potential may hide one further in. The layer moved by up to 0.3 Å in that relaxation, so a point further in may lie higher.", "rates": {"about": "By transition-state theory, at kT/h over the highest in free energy of the top and the two sides, with no tunnelling, diffusion or count of equivalent paths. Where two fragments meet, a constant is per site, and is to be multiplied by both coverages. The adsorbate's atoms vibrate harmonically on a rigid slab, with imaginary modes and those under 50 cm⁻¹ raised to that, which understates the entropy of what is loosely bound. They leave out the layer's own vibrations and the entropy of its arrangements. The products apart have no energy here, so no rise to them is counted.", "°C": [200, 300, 400], "forward": {"rev-vdW-DF2_zero_point_change_to_the_top_eV": -0.01, "rev-vdW-DF2_prefactor_over_the_top_at_300_°C_per_s": "6.0e+12", "log10_rate_constant_per_s": {"rev-vdW-DF2": [12.3, 12.4, 12.5], "r²SCAN+rVV10": [12.5, 12.6, 12.6], "optB88-vdW": [12.3, 12.4, 12.5], "RPBE": [12.4, 12.5, 12.6], "range": [0.2, 0.2, 0.1], "range_without_RPBE": [0.2, 0.2, 0.1]}}, "from_the_gas": {"about": "Of an ideal gas that is trapped at every collision, and then either leaves or takes this step, on 15 sites a nm². It assumes a free way to where the path begins, which may be a ready hole in the layer, so the real chance may be orders of magnitude lower.", "collisions_per_site_and_s_at_10_Pa": [4200.0, 3800.0, 3500.0], "log10_chance_per_collision_if_the_way_in_is_free": {"rev-vdW-DF2": [0.0, 0.0, 0.0], "r²SCAN+rVV10": [0.0, 0.0, 0.0], "optB88-vdW": [0.0, 0.0, 0.0], "RPBE": [-8.8, -8.3, -7.9], "range": [8.8, 8.3, 7.9], "range_without_RPBE": [0.0, 0.0, 0.0]}}}, "in_rev-vdW-DF2": {"apart": {"Rh(hfac)(CO)2*": "Rh to 5 Rh; C to 1 Rh (×5); O to 1 Rh (×2)"}, "along_the_path": {"before": {"eV_against_the_top_on_the_structures_mesh": -0.06, "parting_Rh1–C2_Å": 2.08, "bonded": "Rh to 5 Rh; C to 1 Rh (×5); O to 1 Rh (×2)"}, "top": {"eV_against_the_top_on_the_structures_mesh": 0.0, "parting_Rh1–C2_Å": 2.54, "bonded": "Rh to 5 Rh; C to 1 Rh (×4); O to 1 Rh (×2); C to 2 Rh"}, "after": {"eV_against_the_top_on_the_structures_mesh": -0.24, "parting_Rh1–C2_Å": 3.3, "bonded": "Rh to 5 Rh; C to 2 Rh (×2); C to 1 Rh (×3); O to 1 Rh (×2)"}}, "at_the_top": {"bonds_to_the_slab_Å": {"Rh1–Rh(s)": [2.69, 2.7, 2.74, 2.76, 2.89], "C2–Rh(s)": [1.86], "C4–Rh(s)": [1.95], "O6–Rh(s)": [2.23], "C7–Rh(s)": [2.15], "C8–Rh(s)": [2.29, 2.54], "C10–Rh(s)": [2.12], "O11–Rh(s)": [2.38]}, "own_bonds_Å": {"C2–O3": 1.16, "Rh1–C4": 2.02, "C4–O5": 1.18, "Rh1–O6": 2.23, "O6–C7": 1.36, "C7–C8": 1.45, "C8–C10": 1.46, "Rh1–O11": 2.16, "C10–O11": 1.38, "C10–C12": 1.54, "C12–F13": 1.36, "C12–F14": 1.35, "C12–F15": 1.35, "C7–C16": 1.53, "C16–F17": 1.36, "C16–F18": 1.35, "C16–F19": 1.35}, "bader_charge_e": -1.06, "bader_charges_e": {"Rh1": 0.5, "C2": 0.91, "O3": -1.08, "C4": 0.85, "O5": -1.06, "O6": -0.98, "C7": 0.54, "C8": -0.1, "C10": 0.5, "O11": -0.99, "C12": 1.76, "F13": -0.61, "F14": -0.64, "F15": -0.63, "C16": 1.75, "F17": -0.63, "F18": -0.63, "F19": -0.61}, "work_function_eV": {"the_layer_alone": 5.7, "with_it": 5.86}, "wavenumbers_cm-1": "80i 41 47 49 55 56 64 70 80 86 112 132 138 173 188 198 209 236 254 263 279 308 322 345 356 368 373 383 425 429 443 450 491 509 549 564 615 631 667 728 764 786 876 977 988 1068 1074 1094 1106 1162 1181 1207 1238 1391 1834 1939 3074", "to_the_nearest_spectators_Å": ["C10–H(l) 2.68", "F17–H(l) 2.90", "C2–H(l) 2.93"], "structure_Å": "Rh1 0.00 0.00 0.92; C2 -0.99 -2.18 1.79; O3 -0.58 -2.45 2.84; C4 -1.51 1.05 1.76; O5 -1.58 1.55 2.82; O6 1.22 1.84 1.29; C7 2.49 1.85 1.76; C8 3.36 0.71 1.91; H9 4.18 0.86 2.62; C10 3.03 -0.70 1.70; O11 1.84 -1.10 1.13; C12 3.35 -1.60 2.90; F13 2.45 -1.37 3.89; F14 3.27 -2.92 2.59; F15 4.58 -1.37 3.41; C16 2.65 2.92 2.84; F17 2.12 4.12 2.46; F18 3.95 3.14 3.16; F19 2.01 2.55 3.97; Rh(s) -0.37 1.12 -1.51; Rh(s) 0.19 -1.52 -1.53; Rh(s) 2.04 0.22 -0.89; Rh(s) -2.45 0.75 0.08; Rh(s) -1.80 -1.93 0.13; Rh(s) 1.46 2.84 -0.69; Rh(s) 3.81 1.98 0.07; Rh(s) 4.40 -0.70 0.07; Rh(s) 2.55 -2.40 -0.74; H(l) 5.34 -1.86 0.94; H(l) 3.66 6.07 0.97; H(l) -3.60 -2.30 0.48"}}, "notes": ["Rh(hfac)(CO)2* is bound differently on the clean face (Rh to 5 Rh; C to 1 Rh (×4); O to 1 Rh), so the two faces' values are of unlike states.", "In RPBE the reactant lies above the free molecule at this structure, so barriers and rates from that state mean little there."], "run_times": ["a search for a fragment's layers with the learned potential PET-MAD (162 atoms): 3,652 s on 16 vCPUs (AMD EPYC).", "anneals by molecular dynamics, and relaxations with a learned potential, and not DFT (138 atoms): 184 s on one shared H100.", "relaxations with a learned potential, and not DFT (138 atoms): 1 s on one shared H100.", "rev-vdW-DF2 relaxation of a slab in our DFT code, 4 runs (138 atoms): 109 to 447 s each on 16 vCPUs (AMD EPYC, Intel Xeon).", "rev-vdW-DF2 single point on a slab in our DFT code, with a search for lower electronic states, 4 runs (138 to 157 atoms): 83 to 1,341 s each on 16 vCPUs (AMD EPYC, Intel Xeon).", "a search for a fragment's poses with the learned potential PET-MAD (139 atoms): 3,197 s on 16 vCPUs (Intel Xeon).", "a search for a step's saddles with the learned potential PET-MAD, 2 runs (139 to 157 atoms): 1,406 to 3,482 s each on 16 vCPUs (AMD EPYC, Intel Xeon).", "a search for a fragment's poses among spectators with the learned potential PET-MAD (157 atoms): 2,618 s on 16 vCPUs (Intel Xeon).", "rev-vdW-DF2 search for a saddle and its ends in our DFT code, with the learned potential PET-MAD choosing the steps (157 atoms): 3,960 s on 16 vCPUs (Intel Xeon).", "r²SCAN+rVV10 single point on a slab in our DFT code, with a search for lower electronic states, 2 runs (138 to 157 atoms): 434 to 465 s each on 16 vCPUs (Intel Xeon).", "optB88-vdW single point on a slab in our DFT code, with a search for lower electronic states, 2 runs (138 to 157 atoms): 136 to 158 s each on 16 vCPUs (Intel Xeon).", "RPBE single point on a slab in our DFT code, with a search for lower electronic states, 2 runs (138 to 157 atoms): 91 to 109 s each on 16 vCPUs (Intel Xeon).", "rev-vdW-DF2 force constants of an adsorbate by finite differences in our DFT code, 4 runs (157 atoms): 1,196 to 4,743 s each on 16 vCPUs (AMD EPYC, Intel Xeon)."]}